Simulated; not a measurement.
{"formula": "Ba2IrAu3Sn4", "space_group": "P-4m2", "property": "orbital make-up of the electronic states", "method": {"name": "r²SCAN, with Löwdin's projections of the states", "program": "our DFT code", "known_error": "In our tests on 61 crystals, our DFT code and VASP agreed within 0.05 eV on a centre and 1 point on a share nine times in ten, but another choice of orbitals often changes a share by 10 to 60% of itself, and typically moves a centre by 0.1 eV, or by 0.3 for an early metal's d and 0.7 for a metal's p."}, "notes": ["Our DFT code projects the states on free atoms' orbitals, made orthogonal by Löwdin's method, and our own script averages over energy, so counts and shares are approximate.", "A shell's centre is the mean energy of the middle 80% of its filled states, over all its element's atoms, and its marks are the means around their 10% and 90% points. Its count includes its share of the bonds, so a formally empty shell has one too.", "Energies are from the Fermi level, and states are counted down to −12 eV, or −17 for Ba 5p, Sn 5s and Sn 5p. A shell may have gaps between its marks, so its centre is a mean and needn't be a level. Weight in a distant band can pull a mark far out, and the centre too.", "Densities of states are of both spins, and are converged to about 5%, except beside narrow peaks and in dips. Those at the Fermi level are averaged over about 0.1 eV, so beside a steep edge they take in its tail.", "The rest of the states lies in shells that aren't named, such as most elements' outer s, or in no orbital, as between the atoms. Most metals' empty p shells aren't projected on, so their neighbours' counts and shares take in part of that weight.", "The empty d shell of Ba is projected on for the shares, and not for the counts.", "The d shell of Ba is wide enough to take in part of the neighbours' states, so its weight at the Fermi level can be too high."], "structure": {"cell": {"a": 4.785, "c": 11.17}, "sites": [["Ba", "2g", 0, 0.5, 0.2426], ["Ir", "1a", 0, 0, 0], ["Au", "1b", 0.5, 0.5, 0], ["Au", "2g", 0, 0.5, 0.6357], ["Sn", "1c", 0.5, 0.5, 0.5], ["Sn", "1d", 0, 0, 0.5], ["Sn", "2g", 0, 0.5, 0.8853]], "relaxed_in": "r²SCAN", "starting_structure": "a calculated one from the Alexandria database"}, "values": {"filled_shells": {"Ba 5p": {"electrons_per_atom": 6.0, "centre_eV": -13.7, "lower_mark_eV": -13.8, "upper_mark_eV": -13.2}, "Ir 5d": {"electrons_per_atom": 8.4, "centre_eV": -2.11, "lower_mark_eV": -3.7, "upper_mark_eV": -0.7}, "Au 5d": {"electrons_per_atom": 9.7, "centre_eV": -5.04, "lower_mark_eV": -5.9, "upper_mark_eV": -3.7}, "Sn 5s": {"electrons_per_atom": 1.6, "centre_eV": -7.48, "lower_mark_eV": -9.5, "upper_mark_eV": -2.4}, "Sn 5p": {"electrons_per_atom": 3.0, "centre_eV": -3.06, "lower_mark_eV": -6.6, "upper_mark_eV": -0.5}}, "states_at_the_fermi_level_per_eV_per_atom": 0.54, "mean_states_per_eV_per_atom_in_ranges_from_the_fermi_level": {"−1.5 to 0 eV": 0.54, "−0.3 to 0 eV": 0.5, "0 to 0.3 eV": 0.52, "0 to 1.5 eV": 0.4}, "shares_at_the_fermi_level_percent": {"Sn 5p": 39, "Ba 5d": 20, "Ir 5d": 19, "Au 5d": 6, "Sn 5s": 6, "the rest": 10}, "states_at_the_fermi_level_per_eV_per_atom_of_its_element": {"Ba 5d": 0.55, "Ir 5d": 1.04, "Au 5d": 0.12, "Sn 5s": 0.076, "Sn 5p": 0.52}}, "ground_state": {"method": "r²SCAN", "program": "our DFT code", "energy_above_hull_meV_per_atom": 56, "magnetic_order": "none"}, "notes_on_the_results": {"notes": ["Within 1.5 eV of the Fermi level the density of states, per eV and atom and averaged over about 0.1 eV, is highest (0.71) at the lower end of that range. Within 1.5 eV of the Fermi level it is lowest (0.25) at +1.30 eV.", "These states are calculated without spin–orbit coupling, which would split Au 5d, Ba 5p, Ir 5d and Sn 5p."]}, "run_times": {"this_property": ["Our DFT code, r²SCAN single point with density of states, 2 runs (10 atoms, 256 k-points, 1,176-point k-mesh for the density of states): 73 to 82 s each on 16 vCPUs (Intel Xeon).", "Of these, the runs added for the analysis of the shells (methods run: r²SCAN) used 22 vCPU-minutes.", "Of these, the runs added for the analysis of the Fermi level (methods run: r²SCAN) used 19 vCPU-minutes.", "A calculation may also rest on runs that weren't added for it."]}}